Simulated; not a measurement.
{"material": "In(101) on ZnO(11−20) (wurtzite structure)", "family": "metal films on oxides and halides", "design": {"metal": "In(101)", "substrate": "ZnO(11-20)"}, "interface": "In(101) on ZnO(11−20) (wurtzite structure)", "metal_structure": "body-centred tetragonal", "model": "A clean film on a clean face, at 0 K. It is strained to a common cell with at least six of its atoms to a layer, and never to a smaller one or a multiple of that, even where the two lattices match, so it usually meets the face at many different sites. The work of adhesion is the work to part them, or twice the metal's surface energy if that is less. The contact angle follows from it by the Young–Dupré equation.", "method": "r²SCAN+rVV10 with PAW at 450 eV, in the DFT code. The learned potential PET-MAD searched for the face's reconstruction and the film's placing, and DFT relaxed the lowest that it found, with the ceramic's lower half held and the film's outer layers rigid. There is no dipole correction. Each material's crystal and surface energy, and an insulator's band edges, were calculated once beforehand, and aren't among this design's timed runs.", "check_against_measurements": {"summary": "The work of adhesion was compared with published wetting, mostly read at second hand (Harding 1970, Ogino 1973, Li 1992, Gladkikh 2015, and others). Nearly all is of liquid drops, whose works were divided by 0.78, the median ratio of the liquids' measured tensions to the calculated surface energies. On 46 pairs, changes were 0.73 J/m² off, against 0.84 for predicting none, but changes of substrate alone were no better than predicting none, and Fe, Co and Ni on silica came out about 1 J/m² too low. So the least change is supported only for a change of metal. A single contact angle, fitted to all pairs, does better, at 0.60. Pairs that reacted in the laboratory were left out, though some are allowed here, such as Ti on MgO. The angle was not scored, and the height and the barrier are unchecked. Three pairs that were found later, on Y₂O₃ and BaTiO₃, were missed by 0.4 to 0.6 J/m², and leave those figures nearly as they are. Only 16 of the listed crystals were compared, so the rest are unchecked, as are films of Sb, Bi and compounds.", "properties": {"work of adhesion": {"bar": "missed, with an error in a change of 0.73 J/m² where at most 0.45 was allowed, and 73% of signs right where 80% were needed", "least_change_taken_as_resolved": "0.8 J/m²"}}, "failed": {"a work of adhesion's change between two substrates": "an error in a change of 0.68 J/m², against a bar of 0.45 and 0.60 for predicting no change"}}, "warnings": ["A barrier below about 1 eV may be no barrier at all, since r²SCAN's Fermi level stops near its own conduction edge, which lies up to 0.8 eV below HSE06's."], "caution": "Some of these results are doubtful; see the notes after them.", "work_of_adhesion_J_per_m2": 0.95, "work_to_part_J_per_m2": 0.95, "work_to_part_before_sides_relax_J_per_m2": 1.74, "work_to_part_by_PET_MAD_J_per_m2": 0.77, "contact_angle_degrees": 33, "metal_surface_energy_J_per_m2": 0.52, "ceramic_surface_energy_mean_of_both_faces_J_per_m2": 1.36, "first_layer_above_highest_ceramic_atom_angstrom": 2.12, "first_layer_to_nearest_ceramic_atom": {"In–Zn": {"least_angstrom": 2.82, "mean_angstrom": 3.07}, "In–O": {"least_angstrom": 2.23, "mean_angstrom": 2.68}}, "in_the_top_angstrom_of_a_cell_of_the_bare_face": "2 O and 2 Zn", "area_angstrom2": 58.0, "film_principal_strains": [0.0418, -0.0225], "angle_as_laid_between_film_shortest_in_plane_bond_and_face_shortest_repeat_degrees": 58.2, "k_mesh": [5, 3, 1], "electron_barrier_with_HSE06_edges_eV": -0.04, "ceramic_HSE06_gap_on_its_mesh_eV": 2.56, "barrier_range_over_the_middle_atoms_eV": 0.16, "barrier_definition": "The bulk's HSE06 conduction edge, lined up on the electrostatic potential at the slab's middle atoms, less the slab's r²SCAN+rVV10 Fermi level. The range is the span of those atoms' line-ups. That span is between single sites of a thin, relaxed slab, and isn't the mean's error. In 173 test designs the innermost atoms alone moved the mean by at most about 0.25 eV.", "bulk_HSE06_and_r2SCAN_edges_seconds_on_16_CPUs": 14, "structure_relaxed_by_PET_MAD": {"cell_angstrom": [[-5.586, 0.0, 0.0], [0.0, -10.391, 0.0], [0.0, 0.0, 29.805]], "elements": ["Zn", "Zn", "Zn", "Zn", "O", "O", "O", "O", "Zn", "Zn", "Zn", "Zn", "O", "O", "O", "O", "Zn", "Zn", "Zn", "Zn", "O", "O", "O", "O", "Zn", "Zn", "O", "O", "Zn", "Zn", "O", "O", "Zn", "Zn", "O", "O", "Zn", "Zn", "O", "O", "Zn", "Zn", "Zn", "Zn", "O", "O", "O", "O", "In", "In", "In", "In", "In", "In", "In", "In", "In", "In", "In", "In", "In", "In", "In", "In", "In", "In", "In", "In", "In", "In", "In", "In"], "positions_angstrom": [[-3.511, -0.114, 5.737], [-3.511, -5.309, 5.737], [-2.074, -2.711, 5.732], [-2.074, -7.906, 5.732], [-3.763, -1.941, 5.5], [-3.763, -7.137, 5.5], [-1.825, -4.538, 5.5], [-1.825, -9.733, 5.5], [-0.907, -10.369, 7.08], [-0.907, -5.173, 7.08], [-4.68, -2.575, 7.082], [-4.68, -7.77, 7.082], [-0.948, -1.95, 7.118], [-0.948, -7.146, 7.118], [-4.639, -4.547, 7.119], [-4.639, -9.743, 7.119], [-3.724, -0.002, 8.748], [-3.724, -5.197, 8.748], [-1.862, -2.6, 8.748], [-1.862, -7.795, 8.748], [-3.724, -1.973, 8.748], [-3.724, -7.169, 8.748], [-1.862, -4.571, 8.748], [-1.862, -9.767, 8.748], [-0.941, 0.012, 10.356], [-0.933, -5.201, 10.342], [-0.923, -1.966, 10.361], [-0.929, -7.178, 10.388], [-4.643, -2.584, 10.361], [-4.64, -7.795, 10.361], [-4.661, -4.564, 10.359], [-4.657, -9.77, 10.378], [-3.742, -10.387, 11.988], [-3.723, -5.211, 11.935], [-3.707, -1.972, 12.004], [-3.712, -7.184, 12.011], [-1.842, -2.6, 11.954], [-1.84, -7.8, 12.001], [-1.863, -4.583, 12.005], [-1.868, -9.777, 12.028], [-0.926, -0.026, 13.605], [-0.946, -5.205, 13.583], [-4.562, -2.596, 13.676], [-4.575, -7.743, 13.693], [-0.843, -1.99, 13.558], [-0.898, -7.181, 13.649], [-4.689, -4.563, 13.52], [-4.704, -9.718, 13.588], [-7.632, -7.757, 15.461], [-9.191, -10.233, 15.456], [-5.921, -11.298, 16.87], [-7.823, -12.872, 15.242], [-6.527, -15.232, 16.514], [-9.474, -5.412, 15.399], [-10.364, -8.954, 18.749], [-7.733, -10.481, 19.039], [-10.14, -12.798, 18.956], [-7.503, -14.169, 19.025], [-10.136, -16.158, 18.848], [-7.423, -7.28, 18.493], [-11.613, -6.518, 21.606], [-8.82, -8.25, 21.606], [-11.613, -9.982, 21.606], [-8.82, -11.714, 21.606], [-11.613, -13.445, 21.606], [-8.82, -15.177, 21.606], [-6.867, -8.418, 24.305], [-9.66, -10.15, 24.305], [-6.867, -11.882, 24.305], [-9.66, -13.614, 24.305], [-6.867, -15.345, 24.305], [-9.66, -6.686, 24.305]]}, "structure_relaxed_by_DFT": {"cell_angstrom": [[-5.586, 0.0, 0.0], [0.0, -10.391, 0.0], [0.0, 0.0, 29.805]], "elements": ["Zn", "Zn", "Zn", "Zn", "O", "O", "O", "O", "Zn", "Zn", "Zn", "Zn", "O", "O", "O", "O", "Zn", "Zn", "Zn", "Zn", "O", "O", "O", "O", "Zn", "Zn", "O", "O", "Zn", "Zn", "O", "O", "Zn", "Zn", "O", "O", "Zn", "Zn", "O", "O", "Zn", "Zn", "Zn", "Zn", "O", "O", "O", "O", "In", "In", "In", "In", "In", "In", "In", "In", "In", "In", "In", "In", "In", "In", "In", "In", "In", "In", "In", "In", "In", "In", "In", "In"], "positions_angstrom": [[-3.511, -0.114, 5.737], [-3.511, -5.309, 5.737], [-2.074, -2.711, 5.732], [-2.074, -7.906, 5.732], [-3.763, -1.941, 5.5], [-3.763, -7.137, 5.5], [-1.825, -4.538, 5.5], [-1.825, -9.733, 5.5], [-0.907, -10.369, 7.08], [-0.907, -5.173, 7.08], [-4.68, -2.575, 7.082], [-4.68, -7.77, 7.082], [-0.948, -1.95, 7.118], [-0.948, -7.146, 7.118], [-4.639, -4.547, 7.119], [-4.639, -9.743, 7.119], [-3.724, -0.002, 8.748], [-3.724, -5.197, 8.748], [-1.862, -2.6, 8.748], [-1.862, -7.795, 8.748], [-3.724, -1.973, 8.748], [-3.724, -7.169, 8.748], [-1.862, -4.571, 8.748], [-1.862, -9.767, 8.748], [-0.939, 0.004, 10.363], [-0.933, -5.201, 10.351], [-0.921, -1.968, 10.347], [-0.927, -7.175, 10.365], [-4.641, -2.586, 10.372], [-4.644, -7.799, 10.368], [-4.665, -4.562, 10.337], [-4.657, -9.771, 10.362], [-3.74, -10.376, 11.99], [-3.73, -5.211, 11.927], [-3.7, -1.959, 11.984], [-3.705, -7.181, 11.986], [-1.833, -2.589, 11.963], [-1.835, -7.803, 11.99], [-1.873, -4.572, 11.982], [-1.861, -9.779, 12.015], [-0.906, -0.022, 13.592], [-0.95, -5.218, 13.554], [-4.557, -2.591, 13.657], [-4.555, -7.722, 13.697], [-0.84, -1.977, 13.552], [-0.883, -7.184, 13.599], [-4.708, -4.545, 13.478], [-4.69, -9.695, 13.576], [-7.586, -7.738, 15.464], [-9.207, -10.219, 15.479], [-5.96, -11.31, 16.87], [-7.827, -12.898, 15.263], [-6.584, -15.356, 16.471], [-9.506, -5.418, 15.368], [-10.381, -8.895, 18.745], [-7.773, -10.436, 19.002], [-10.056, -12.736, 18.946], [-7.407, -14.104, 18.959], [-10.078, -16.088, 18.836], [-7.395, -7.253, 18.579], [-11.624, -6.549, 21.578], [-8.831, -8.28, 21.578], [-11.624, -10.012, 21.578], [-8.831, -11.744, 21.578], [-11.624, -13.476, 21.578], [-8.831, -15.208, 21.578], [-6.878, -8.449, 24.277], [-9.671, -10.181, 24.277], [-6.878, -11.912, 24.277], [-9.671, -13.644, 24.277], [-6.878, -15.376, 24.277], [-9.671, -6.717, 24.277]]}, "notes_on_the_results": {"known_limit": "The size of a negative barrier is unsure. Such a value says only that this method finds no barrier, with r²SCAN+rVV10's Fermi level above even HSE06's bulk conduction edge. Electrons can then enter the ceramic and bend its bands over 1 to 3 nm, so the value depends on the depth at which it's read, which here is the middle of a thin slab. On TiO₂ and titanates, and less so on NaTaO₃ and WO₃, a negative value may come more from the line-up than from bending, as it depends on which atoms place the edge. Which atoms place the edge correctly wasn't established.", "warnings": ["The first layer's atoms have moved sideways against one another by 0.9 Å in rms, so that layer has turned or rearranged under the rest of the film, and the results are for that structure. In PET-MAD this placing takes 0.77 J/m² to part, against a median of 0.73 for all 16."]}, "run_times": ["search of a film's placings with PET-MAD (72 atoms): 75 s on 16 vCPUs (AMD EPYC).", "r²SCAN+rVV10 relaxation of a slab, 5 runs (24 to 72 atoms): 28 to 553 s each on 16 vCPUs (AMD EPYC, Intel Xeon).", "r²SCAN+rVV10 levels of a slab (72 atoms): 79 s on 16 vCPUs (Intel Xeon)."]}